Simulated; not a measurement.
{"formula": "KNaPb2F6", "space_group": "P2_1/c", "property": "effective masses", "method": {"name": "r²SCAN without spin–orbit coupling or phonons, as the bare bands' conductivity masses, averaged over each edge's carriers at 300 K", "program": "The DFT code and BoltzTraP2 26.3.1", "known_error": "Without spin–orbit coupling, masses in compounds of Tl, Pb, Bi, Po or At can be far off, and in our tests on two lead chalcogenides were about four times the measured ones or more."}, "notes": ["A carrier's mass is the harmonic mean over directions.", "The distance to the next band is the least at one k-point, among the states within 0.1 eV of the edge.", "Spin–orbit coupling on its heavy atoms can change the masses markedly.", "The remaining notes are on the crystal's structure and ground state.", "Without spin–orbit coupling, the gap in r²SCAN of a halide of Tl or Pb is typically about 10% too narrow.", "With spin–orbit coupling a gap in r²SCAN is usually too narrow, so it needn't be nearer the real one than the gap without."], "structure": {"cell": {"a": 6.038, "b": 6.722, "c": 10.419, "beta": 124.82}, "sites": [["K", "2a", 0, 0, 0], ["Na", "2d", 0.5, 0, 0.5], ["Pb", "4e", 0.2164, 0.0514, 0.7259], ["F", "4e", 0.138, 0.1434, 0.4815], ["F", "4e", 0.1774, 0.7452, 0.375], ["F", "4e", 0.4264, 0.1136, 0.2732]], "relaxed_in": "r²SCAN", "starting_structure": "a calculated one from the Alexandria database"}, "values": {"electron_mass_mₑ": 0.81, "electron_masses_by_direction_mₑ": {"normal to the ab plane": 0.47, "along b": 1.3, "along a": 1.3}, "electron_density_of_states_mass_mₑ": 0.9, "effective_density_of_conduction_states_at_300_K_per_cm3": 2.1e+19, "conduction_bottom_at": "Γ", "distance_to_the_next_conduction_band_eV": 0.9, "hole_mass_mₑ": 1.6, "hole_masses_by_direction_mₑ": {"along b": 1.1, "at 4° from a": 1.2, "at 4° from the normal to the ab plane": 11}, "hole_density_of_states_mass_mₑ": 2.4, "effective_density_of_valence_states_at_300_K_per_cm3": 9.3e+19, "valence_top_at": "Γ", "distance_to_the_next_valence_band_eV": 0.0}, "ground_state": {"method": "r²SCAN", "program": "dft", "energy_above_hull_meV_per_atom": 29, "magnetic_order": "none"}, "run_times": {"this_property": ["r²SCAN single point with band energies, 5 runs (20 atoms, 36 k-points): from 12 s (bands at 52 k-points) to 36 s (bands at 320 k-points) on 16 vCPUs (Intel Xeon), summing to 2.0 min.", "BoltzTraP2, band interpolation and Boltzmann transport (20 atoms, 3 bands, 472 irreducible k-points): 8 s on 4 vCPUs (AMD EPYC).", "Together these used 33 vCPU-minutes."]}}